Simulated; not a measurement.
{"series": "Sharp joins with Mo-terminated Mo5Si3(110)", "what_changes": "the other conductor, and with it the match of the lattices", "about": "These values are gathered from the members' own records, and the series may have further members that aren't given here. A pair of members is compared in the methods that have both. The methods disagree on it if two put it in opposite orders, each by more than any stated margin, and it's otherwise too close to tell if one is within that margin. Signs are counted likewise. A percentage is null where the mean size is within the margin. Agreement between methods doesn't show that they're right.", "quantities": [{"quantity": "the specific resistance at 300 K, in fΩ m²", "methods_and_checks": ["Landauer transmission at zero bias between perfect leads, by plane-wave DFT, with every method on one structure. The value is 1/G − (1/G₁ + 1/G₂)/2, where G₁ and G₂ are the ballistic conductances of the two leads alone. This method missed its lab check. On sharp joins of 27 pairs of elemental metals, the main method differed from the resistances measured in cold, mostly sputtered multilayers by a factor of 1.8 on average, with 16 too high, and several off by over threefold. A magnet counted by a quarter of the sum of its two spins' resistances. Without the 4 pairs that mix most in those samples the mean factor was 1.6. Where two pairs' measurements differ by over 75%, it ordered them rightly 83% of the time. Through a layer of h-BN it was many orders of magnitude under the one measurement, whose transferred sheet may not have been in clean contact. We found no usable measurement for a conducting liner, a residue or a compound's join."], "members": [{"member": "Cu(111)", "note": "12:2 cells of Cu:Mo5Si3, with their closest rows 0° apart and strains of up to 1.9%. In r²SCAN and PBEsol: a crystal's potential in the slab strays from its bulk's by over 0.15 eV somewhere, so the slab may be too short.", "r²SCAN": 2.23, "PBEsol": 2.28, "LAK": 2.19}, {"member": "Mo(110)", "note": "18:4 cells of Mo:Mo5Si3, with their closest rows 7° apart and strains of up to 1.8%. In r²SCAN and PBEsol: a crystal's potential in the slab strays from its bulk's by over 0.15 eV somewhere, so the slab may be too short.", "r²SCAN": 2.65, "PBEsol": 2.57, "LAK": 2.78}, {"member": "Ru(0001)", "note": "16:3 cells of Ru:Mo5Si3, with their closest rows 9° apart and strains of up to 1.3%. The first layers of the lower Ru and the upper Mo5Si3 interlock, with mean heights under 0.5 Å apart, so that interface has one mixed layer. In r²SCAN and PBEsol: a crystal's potential in the slab strays from its bulk's by over 0.15 eV somewhere, so the slab may be too short. Other forms, in r²SCAN: 2.08 (0.01 J/m² higher).", "r²SCAN": 2.06, "PBEsol": 2.08, "LAK": 2.07}], "agreement": {"margin": 0.02, "all methods": {"on_each_member's_sign": {"agree": 3, "disagree": 0}, "on_each_pair's_order": {"agree": 3, "disagree": 0}}, "PBEsol against r²SCAN": {"on_each_member's_sign": {"agree": 3, "disagree": 0}, "on_each_pair's_order": {"agree": 3, "disagree": 0}, "mean_difference": -0.00333, "mean_absolute_difference_as_percent_of_the_mean_size": 2.2, "mean_absolute_difference_in_changes_between_members_as_percent_of_their_mean_size": 22.0}, "LAK against r²SCAN": {"on_each_member's_sign": {"agree": 3, "disagree": 0}, "on_each_pair's_order": {"agree": 3, "disagree": 0}, "mean_difference": 0.0333, "mean_absolute_difference_as_percent_of_the_mean_size": 2.6, "mean_absolute_difference_in_changes_between_members_as_percent_of_their_mean_size": 28.8}}}, {"quantity": "the work of adhesion (the least, where several interfaces were parted), in J/m²", "methods_and_checks": ["Plane-wave DFT, at 0 K, with the other methods as single points. Works of adhesion missed our lab check, on 12 similar pairs, nearly all with Cu. Clean cells at 0 K differed from the measurements, most of which were made hot, by 99% of their size on average (10 too high)."], "members": [{"member": "Cu(111)", "note": "12:2 cells of Cu:Mo5Si3, with their closest rows 0° apart and strains of up to 1.9%.", "r²SCAN": 3.41, "PBEsol": 3.65, "RPBE": 2.72}, {"member": "Mo(110)", "note": "18:4 cells of Mo:Mo5Si3, with their closest rows 7° apart and strains of up to 1.8%.", "r²SCAN": 4.46, "PBEsol": 4.74, "RPBE": 3.87}, {"member": "Ru(0001)", "note": "16:3 cells of Ru:Mo5Si3, with their closest rows 9° apart and strains of up to 1.3%. The first layers of the lower Ru and the upper Mo5Si3 interlock, with mean heights under 0.5 Å apart, so that interface has one mixed layer.", "r²SCAN": 4.82, "PBEsol": 5.16, "RPBE": 4.13}], "agreement": {"margin": 0.05, "all methods": {"on_each_member's_sign": {"agree": 3, "disagree": 0}, "on_each_pair's_order": {"agree": 3, "disagree": 0}}, "PBEsol against r²SCAN": {"on_each_member's_sign": {"agree": 3, "disagree": 0}, "on_each_pair's_order": {"agree": 3, "disagree": 0}, "mean_difference": 0.287, "mean_absolute_difference_as_percent_of_the_mean_size": 6.8, "mean_absolute_difference_in_changes_between_members_as_percent_of_their_mean_size": 7.1}, "RPBE against r²SCAN": {"on_each_member's_sign": {"agree": 3, "disagree": 0}, "on_each_pair's_order": {"agree": 3, "disagree": 0}, "mean_difference": -0.657, "mean_absolute_difference_as_percent_of_the_mean_size": 15.5, "mean_absolute_difference_in_changes_between_members_as_percent_of_their_mean_size": 7.1}}}]}